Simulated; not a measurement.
{"material": "amorphous Si₈₈Zr₁₂ oxynitride with 78% N", "nominal_atomic_percent": {"N": 46.02, "O": 12.98, "Si": 36.08, "Zr": 4.92}, "how_its_cells_were_made": "The learned potential PET-MAD-S 1.6 cooled 6 melts of about 100 atoms (starting temperature 3700 to 4300 K) at 82 to 94 K/ps, with its pressure corrected to DFT's, to 45% of their starting temperature, and then to 300 K in a few ps. VASP, in r²SCAN+rVV10 without spin, then relaxed each glass's atoms and volume at 0 K. Springs kept the hot anions from pairing. So fast a quench leaves more disorder than a real glass has, and the composition may really crystallise or unmix.", "cells": 6, "density": {"method": "The volume that VASP's r²SCAN+rVV10 gave after the learned potential's quench.", "known_error": "It was 4% from the measured density (root mean square) in 45 oxide glasses and dense films.", "g_per_cm3": 3.38}, "thermal_conductivity": {"method": "Calculated by the harmonic theory of Allen and Feldman, in r²SCAN+rVV10 without spin, by our plane-wave PAW DFT code. That relaxed each cell's atoms again at its volume, to 0.003 eV/Å, and found its force constants by perturbation theory, at 500 eV and Γ. They were interpolated to 4×4×4 wavevectors, with the long-ranged forces of the Born charges. A mode's diffusivity sums its couplings to the others by the heat flux, and we gave that sum's delta function a Gaussian's standard deviation of 1.7 meV, which is four spacings of the lower half of the modes. The modes have Bose–Einstein statistics, and the structure is frozen at every temperature. Anharmonicity, the long free paths of sound waves, any electrons' heat and a film's interfaces are left out.", "known_error": "It usually reads low, and it failed its check on films. For about 55 bulk oxide glasses at room temperature, it gave a median 0.8 of the measured value, and 0.65 to 1.1 for eight in ten. About a quarter of those were measured as diffusivities, which we multiplied by our own heat capacities. For 19 oxide and nitride films the median was 0.8 too, but that range was 0.5 to 1.6, and it predicted the changes between one laboratory's films no better than assuming none. In–Zn and In–Ga–Zn oxides read 0.45 to 0.75, and no oxide of Hf or Zr could be checked. Other temperatures are nearly unchecked, and the cold values can be much lower still, as Si₃N₄'s was at 100 K.", "numerical_tests": "In tests on three to fourteen oxide cells each, other k-points, a higher cutoff or HSE06 moved the value at 300 K by under 2%. Twice the atoms moved Al₂O₃'s by 2%, and SiO₂'s by −1 ± 8%. VASP's force constants, with our own sum, agreed within 3% in two cells.", "cautions": ["Some of these results are doubtful; see the notes after them."], "at_300_k_w_per_m_k": 1.16, "its_standard_error_over_the_cells": 0.02, "by_cell_at_300_k_w_per_m_k": {"1": 1.24, "2": 1.18, "3": 1.09, "4": 1.21, "5": 1.13, "6": 1.13}, "thermal_diffusivity_at_300_k_mm2_per_s": 0.554, "by_temperature_w_per_m_k": {"100 K": 0.438, "150 K": 0.697, "200 K": 0.897, "250 K": 1.05, "300 K": 1.16, "400 K": 1.32, "500 K": 1.41, "600 K": 1.48}, "notes_on_the_results": {"cautions": ["In cells 1, 3, 4, 5 and 6, halving or doubling the Gaussian changes the value at 100 K by 11 to 13%."]}}, "minimum_thermal_conductivity": {"method": "Cahill and Pohl's formula, for comparison, with the speeds of sound from Voigt's averages of VASP's r²SCAN+rVV10 elastic constants. For those a learned potential proposed how the ions follow a strain.", "known_error": "For about 75 oxides and nitrides, the value at 300 K was a median 1.0 times the measured one, and 0.7 to 1.6 for eight in ten. Such cells' Young's moduli average about a fifth under the measured ones, so the speeds are probably a tenth low.", "longitudinal_and_transverse_speeds_km_per_s": [8.75, 4.93], "at_300_k_w_per_m_k": 1.5, "at_high_temperature_w_per_m_k": 2.0}, "thermodynamics": {"method": "Our harmonic sums over the same r²SCAN+rVV10 modes of our DFT code, at constant volume.", "known_error": "They weren't checked against measurements. They leave out anharmonicity, expansion, the glass transition and the configurational entropy.", "heat_capacity_j_per_g_k": {"100 K": 0.169, "150 K": 0.303, "200 K": 0.426, "250 K": 0.533, "300 K": 0.623, "400 K": 0.756, "500 K": 0.843, "600 K": 0.901}, "vibrational_entropy_at_300_k_j_per_k_and_mole_of_atoms": 11.5, "zero_point_energy_mev_per_atom": 105.0}, "vibrations": {"method": "Our sums over the same harmonic r²SCAN+rVV10 modes and Allen–Feldman diffusivities of our DFT code, with the cells pooled. A participation ratio is 1 where all atoms share a mode's energy equally.", "known_error": "They weren't checked against measurements. In four cells of various glasses, VASP's wavenumbers agreed within about 5 cm⁻¹ (root mean square). So small a cell describes the lowest band poorly, and overstates a localised mode's participation ratio.", "columns": ["per cent of the modes", "their mean diffusivity in mm²/s", "per cent of the conductivity at 300 K", "their mean participation ratio at Γ", "per cent of the infrared intensity at Γ, by the Born charges of every cell"], "by_wavenumber_per_cm": {"0 to 100": [1.8, 1.55, 8.6, 0.11, 0.2], "100 to 200": [9.1, 0.744, 20.2, 0.29, 1.3], "200 to 300": [12.1, 0.661, 22.1, 0.45, 2.2], "300 to 400": [13.3, 0.588, 19.4, 0.48, 3.6], "400 to 500": [11.8, 0.504, 12.8, 0.46, 8.0], "500 to 600": [9.1, 0.42, 6.9, 0.42, 7.9], "600 to 700": [8.5, 0.3, 3.8, 0.35, 8.3], "700 to 800": [8.2, 0.234, 2.3, 0.29, 15.9], "800 to 900": [7.8, 0.223, 1.6, 0.23, 19.3], "900 to 1000": [7.5, 0.217, 1.1, 0.19, 18.0], "1000 to 1100": [6.6, 0.241, 0.8, 0.17, 10.3], "1100 to 1200": [3.4, 0.215, 0.3, 0.09, 4.0], "1200 to 1300": [0.5, 0.058, 0.0, 0.02, 0.8], "1300 to 1400": [0.1, 0.046, 0.0, 0.02, 0.1]}}, "dielectric_response": {"method": "Perturbation theory in r²SCAN+rVV10 by our DFT code, on a shifted 2×2×2 mesh, with the ions' part from the harmonic modes at Γ. One soft mode can dominate that part in a cell, so these are medians over every cell.", "known_error": "These weren't themselves checked against measurements. In 356 oxide cells both constants were a median 2% above those of a method in VASP, whose static constant erred by about 25% against measured oxides. That one was 1.6 to 1.8 times too high for five of nine films with much La or Zr, and only 0.4 to 0.6 of the four highest measured constants, those of Nb₂O₅, SrTa₂O₆, LaLuO₃ and a bismuth borate.", "electronic_dielectric_constant": 4.24, "static_dielectric_constant": 10.4, "mean_born_charges_e": {"N": -2.51, "O": -2.13, "Si": 3.35, "Zr": 4.64}}, "run_times": ["r²SCAN+rVV10 relaxation, perturbation theory with a field and Allen–Feldman sums in our DFT code, 6 runs (100 atoms): 319 to 366 s each on 16 vCPUs (AMD EPYC)."]}